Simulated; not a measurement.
{"series": "Permittivity and gap: perovskite BaTiO₃, as a (hkl) film at −2% biaxial strain", "what_changes": "the film's plane", "about": "These values are gathered from the members' own records, and the series may have further members that aren't given here. A pair of members is compared in the methods that have both. The methods disagree on it if two put it in opposite orders, each by more than any stated margin, and it's otherwise too close to tell if one is within that margin. Signs are counted likewise. A percentage is null where the mean size is within the margin. Agreement between methods doesn't show that they're right.", "quantities": [{"quantity": "1000 over the static permittivity normal to the film", "methods_and_checks": ["DFT in VASP at 0 K, in small ordered cells, from structures that the learned potential PET-MAD proposed. Each functional has its own relaxations. A ferroelectric cell's permittivity is that of one frozen domain. So a dopant or strain that makes it more polar can lower it here, and yet raise it at room temperature, by bringing the Curie point nearer. No such permittivity has a check against measurements. Of the checks against measurements that bear on such cells, r²SCAN+rVV10 passed 2 and missed 3, as the members' records say."], "members": [{"member": "(001)", "note": "By formal charges, its ions' shifts give a polarisation in µC/cm² of 25.6 in r²SCAN+rVV10, 25.7 in PBEsol and 22.7 in the LDA. Its own record lists a doubt.", "r²SCAN+rVV10": 47.3, "PBEsol": 42.6, "LDA": 37.2}, {"member": "(110)", "note": "By formal charges, its ions' shifts give a polarisation in µC/cm² of 20.8 in r²SCAN+rVV10, 20.3 in PBEsol and 15.6 in the LDA. Its own record lists a doubt.", "r²SCAN+rVV10": 28.8, "PBEsol": 24.6, "LDA": 15.4}, {"member": "(111)", "note": "By formal charges, its ions' shifts give a polarisation in µC/cm² of 19.6 in r²SCAN+rVV10, 18.8 in PBEsol and 11.8 in the LDA. Its own record lists a doubt.", "r²SCAN+rVV10": 22.5, "PBEsol": 18.1, "LDA": 7.4}], "agreement": {"margin": 0.5, "all methods": {"on_each_member's_sign": {"agree": 3, "disagree": 0}, "on_each_pair's_order": {"agree": 3, "disagree": 0}}, "PBEsol against r²SCAN+rVV10": {"on_each_member's_sign": {"agree": 3, "disagree": 0}, "on_each_pair's_order": {"agree": 3, "disagree": 0}, "mean_difference": -4.43, "mean_absolute_difference_as_percent_of_the_mean_size": 13.5, "mean_absolute_difference_in_changes_between_members_as_percent_of_their_mean_size": 2.0}, "LDA against r²SCAN+rVV10": {"on_each_member's_sign": {"agree": 3, "disagree": 0}, "on_each_pair's_order": {"agree": 3, "disagree": 0}, "mean_difference": -12.9, "mean_absolute_difference_as_percent_of_the_mean_size": 39.1, "mean_absolute_difference_in_changes_between_members_as_percent_of_their_mean_size": 20.2}}}, {"quantity": "1000 over the mean static permittivity", "methods_and_checks": ["DFT in VASP at 0 K, in small ordered cells, from structures that the learned potential PET-MAD proposed. Each functional has its own relaxations. A ferroelectric cell's permittivity is that of one frozen domain. So a dopant or strain that makes it more polar can lower it here, and yet raise it at room temperature, by bringing the Curie point nearer. No such permittivity has a check against measurements. Of the checks against measurements that bear on such cells, r²SCAN+rVV10 passed 2 and missed 3, as the members' records say."], "members": [{"member": "(001)", "note": "By formal charges, its ions' shifts give a polarisation in µC/cm² of 25.6 in r²SCAN+rVV10, 25.7 in PBEsol and 22.7 in the LDA. Its own record lists a doubt.", "r²SCAN+rVV10": 4.7, "PBEsol": 5.9, "LDA": 11.3}, {"member": "(110)", "note": "By formal charges, its ions' shifts give a polarisation in µC/cm² of 20.8 in r²SCAN+rVV10, 20.3 in PBEsol and 15.6 in the LDA. Its own record lists a doubt.", "r²SCAN+rVV10": 8.2, "PBEsol": 9.0, "LDA": 10.8}, {"member": "(111)", "note": "By formal charges, its ions' shifts give a polarisation in µC/cm² of 19.6 in r²SCAN+rVV10, 18.8 in PBEsol and 11.8 in the LDA. Its own record lists a doubt.", "r²SCAN+rVV10": 15.9, "PBEsol": 13.5, "LDA": 6.4}], "agreement": {"margin": 0.3, "all methods": {"on_each_member's_sign": {"agree": 3, "disagree": 0}, "on_each_pair's_order": {"agree": 0, "disagree": 3}}, "PBEsol against r²SCAN+rVV10": {"on_each_member's_sign": {"agree": 3, "disagree": 0}, "on_each_pair's_order": {"agree": 3, "disagree": 0}, "mean_difference": -0.133, "mean_absolute_difference_as_percent_of_the_mean_size": 15.3, "mean_absolute_difference_in_changes_between_members_as_percent_of_their_mean_size": 32.1}, "LDA against r²SCAN+rVV10": {"on_each_member's_sign": {"agree": 3, "disagree": 0}, "on_each_pair's_order": {"agree": 0, "disagree": 3}, "mean_difference": -0.1, "mean_absolute_difference_as_percent_of_the_mean_size": 64.9, "mean_absolute_difference_in_changes_between_members_as_percent_of_their_mean_size": 143.8}}}, {"quantity": "the permittivity between fields of ±1 MV/cm normal to the film", "methods_and_checks": ["DFT in VASP at 0 K, in small ordered cells, from structures that the learned potential PET-MAD proposed. Each functional has its own relaxations. Of the checks against measurements that bear on such cells, r²SCAN+rVV10 passed none and missed 1, as the members' records say."], "members": [{"member": "(001)", "note": "Its own record lists a doubt.", "r²SCAN+rVV10": 21.2, "PBEsol": 23.5, "LDA": 26.9}, {"member": "(110)", "note": "Its own record lists a doubt.", "r²SCAN+rVV10": 34.8, "PBEsol": 41.2, "LDA": 76.9}, {"member": "(111)", "note": "The field switches it in the LDA. Its own record lists a doubt.", "r²SCAN+rVV10": 45.6, "PBEsol": 58.2, "LDA": 320.0}], "agreement": {"margin": 1.4, "all methods": {"on_each_member's_sign": {"agree": 3, "disagree": 0}, "on_each_pair's_order": {"agree": 3, "disagree": 0}}, "PBEsol against r²SCAN+rVV10": {"on_each_member's_sign": {"agree": 3, "disagree": 0}, "on_each_pair's_order": {"agree": 3, "disagree": 0}, "mean_difference": 7.1, "mean_absolute_difference_as_percent_of_the_mean_size": 21.0, "mean_absolute_difference_in_changes_between_members_as_percent_of_their_mean_size": 42.2}, "LDA against r²SCAN+rVV10": {"on_each_member's_sign": {"agree": 3, "disagree": 0}, "on_each_pair's_order": {"agree": 3, "disagree": 0}, "mean_difference": 107.0, "mean_absolute_difference_as_percent_of_the_mean_size": 317.1, "mean_absolute_difference_in_changes_between_members_as_percent_of_their_mean_size": 1101.2}}}, {"quantity": "the gap, in eV", "methods_and_checks": ["DFT in VASP at 0 K, in small ordered cells, from structures that the learned potential PET-MAD proposed. Each functional has its own relaxations, but for the hybrids and any G₀W₀, which are on the r²SCAN+rVV10 structures. Of the checks against measurements that bear on such cells, HSE06 passed 1 and missed none, as the members' records say."], "members": [{"member": "(001)", "note": "Its own record lists a doubt.", "r²SCAN+rVV10": 2.25, "PBEsol": 1.86, "LDA": 1.86, "HSE06": 3.37, "dielectric-dependent hybrid": 3.35}, {"member": "(110)", "note": "Its own record lists a doubt.", "r²SCAN+rVV10": 2.46, "PBEsol": 2.04, "LDA": 1.91, "HSE06": 3.56, "dielectric-dependent hybrid": 3.52}, {"member": "(111)", "note": "Its own record lists a doubt.", "r²SCAN+rVV10": 2.59, "PBEsol": 2.15, "LDA": 1.93, "HSE06": 3.69, "dielectric-dependent hybrid": 3.64}], "agreement": {"margin": 0.02, "all methods": {"on_each_member's_sign": {"agree": 3, "disagree": 0}, "on_each_pair's_order": {"agree": 2, "disagree": 0, "too_close_to_tell": 1}}, "PBEsol against r²SCAN+rVV10": {"on_each_member's_sign": {"agree": 3, "disagree": 0}, "on_each_pair's_order": {"agree": 3, "disagree": 0}, "mean_difference": -0.417, "mean_absolute_difference_as_percent_of_the_mean_size": 17.1, "mean_absolute_difference_in_changes_between_members_as_percent_of_their_mean_size": 14.7}, "LDA against r²SCAN+rVV10": {"on_each_member's_sign": {"agree": 3, "disagree": 0}, "on_each_pair's_order": {"agree": 2, "disagree": 0, "too_close_to_tell": 1}, "mean_difference": -0.533, "mean_absolute_difference_as_percent_of_the_mean_size": 21.9, "mean_absolute_difference_in_changes_between_members_as_percent_of_their_mean_size": 79.4}, "HSE06 against r²SCAN+rVV10": {"on_each_member's_sign": {"agree": 3, "disagree": 0}, "on_each_pair's_order": {"agree": 3, "disagree": 0}, "mean_difference": 1.11, "mean_absolute_difference_as_percent_of_the_mean_size": 45.5, "mean_absolute_difference_in_changes_between_members_as_percent_of_their_mean_size": 5.9}, "dielectric-dependent hybrid against r²SCAN+rVV10": {"on_each_member's_sign": {"agree": 3, "disagree": 0}, "on_each_pair's_order": {"agree": 3, "disagree": 0}, "mean_difference": 1.07, "mean_absolute_difference_as_percent_of_the_mean_size": 44.0, "mean_absolute_difference_in_changes_between_members_as_percent_of_their_mean_size": 14.7}}}]}